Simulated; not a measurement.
{"material": "BiAl₀.₅Sc₀.₅O₃/Ca₀.₅Pb₀.₅TiO₃ on LaAlO₃(001)", "family": "junctions of perovskite oxides", "design": {"substrate": "LaAlO3", "face": "001", "first": "BiAl0.5Sc0.5O3", "second": "Ca0.5Pb0.5TiO3"}, "junction": "BiAl₀.₅Sc₀.₅O₃/Ca₀.₅Pb₀.₅TiO₃ on LaAlO₃(001)", "structure": "perovskite", "substrate": "LaAlO₃", "face": "(001)", "method": {"program": "dft", "version": "0.2.0 for most permittivities and relaxations of superlattices", "settings": "PAW at 520 eV. Each layer is relaxed in r²SCAN as a strained bulk crystal. Its band edges are those of a dielectric-dependent hybrid, which is PBE0 with its share of exact exchange set once to the inverse of the layer's electronic permittivity in r²SCAN. r²SCAN adds the shifts from a finer k-mesh and from spin–orbit coupling. The potentials at the atoms of an r²SCAN superlattice line up the two layers, whose middles are held while the interfaces relax, and the barriers are the mean of its two interfaces'."}, "check_against_measurements": {"summary": "The barrier for holes was compared with five measured junctions (Schafranek et al., 2011; Treske et al., 2015; Baniecki et al., 2017; Kim et al., 2019; Hoffmann et al., 2026), which are too few for a verdict. Two of the five are photoemission values that their authors think 0.3 and 0.4 eV too small, and two more junctions were left out since laboratories disagree. Its mean error was 0.58 eV in a value, more than the measured values' mean size of 0.34 eV, and 0.43 eV in a change between two junctions, which beats predicting no change (0.73 eV) only through one of the five. Two barriers calculated as 1.1 eV were measured as 0.16 and 0.30 eV, and one calculated as −0.54 eV as 0.15 eV. HSE06, which hadn't been chosen beforehand, did better on the same five, with 0.37 eV in a value and 0.16 eV in a change. The barrier for electrons did worse than predicting no change, with a mean error of 1.2 eV on six junctions, whose values were derived from valence offsets and gaps, or from tunnelling fits that their authors call underestimates (Kim et al., 2017 and 2019; Cho et al., 2021). Alloys and the gaps are unchecked.", "properties": {"barrier for holes": {"bar": "missed, with too few cases, an error in a change of 0.43 eV, against a bar of 0.35 and 0.73 for predicting no change, and an error in a value of 0.58 eV, against a bar of 0.17", "least_change_taken_as_resolved": "0.75 eV"}}, "failed": {"barrier for electrons": "an error in a change of 0.83 eV, against a bar of 0.13 and 0.27 for predicting no change"}}, "warnings": "An alloy is one small ordered cell, the interfaces are undoped, and the atoms don't vibrate. Whether a layer could be grown, or would relax its strain, separate or take another structure, is untested. Each bulk layer keeps a centre of inversion, so a ferroelectric is calculated unpolarised. The superlattice's free planes can polarise. In five junctions with a titanate, barring their moves in the plane changed the r²SCAN line-up by up to 0.05 eV. Relaxed in the DFT code's r²SCAN, eleven alloys' lattice constants lay from 0.1% below to 0.8% above the interpolated ones, so an alloy's strains can be out by that much. Two B cations in equal amounts are in rock-salt order, whose gap may be far from a random alloy's. The layers share an AO plane at one interface and a BO₂ plane at the other, and the barriers are the mean of the two. Those planes leave no charge even where the cations' valences differ, so any electron gas is left out.", "definitions": "The barrier for electrons is the second layer's conduction edge less the first's, and that for holes is the first's valence edge less the second's. Of the four methods, the last is the result, and the only one that the check against measurements speaks of. The substrate only sets the lattice in the plane. Strain is positive under tension, against a lattice that in an alloy is interpolated linearly between calculated ones.", "barriers_from_the_first_layer_into_the_second_eV": {"r²SCAN": {"electrons": -1.416, "holes": -0.421}, "HSE06": {"electrons": -1.093, "holes": -0.573}, "dielectric-dependent hybrid": {"electrons": -1.207, "holes": -0.563}, "that hybrid with spin–orbit coupling": {"electrons": -0.62, "holes": -0.604}}, "calculated_alignment": "straddling (type I)", "layers": [{"material": "BiAl₀.₅Sc₀.₅O₃", "is_an_ordered_model_of_an_alloy": true, "strains_along_the_cell_vectors_in_the_plane_percent": [-2.9, -2.9], "principal_strains_in_the_plane_percent": [-2.9, -2.9], "strain_along_the_growth_percent": 2.77, "mean_bonds_A": {"Al–O": 1.91, "Sc–O": 2.081}, "mean_B_O_B_angles_degrees": {"in the plane": 149.9, "across the plane": 154.0}, "electronic_permittivity_r2scan": 6.17, "share_of_exact_exchange": 0.162, "orbitals_of_the_edges_r2scan": {"valence": {"O 2s": 0.007, "O 2p": 0.814, "Sc 3d": 0.01, "Bi 6s": 0.156}, "conduction": {"O 2s": 0.131, "O 2p": 0.199, "Sc 3d": 0.05, "Bi 6s": 0.006, "Bi 6p": 0.607}}, "gap_eV": {"r²SCAN": 3.153, "HSE06": 3.764, "dielectric-dependent hybrid": 3.853, "that hybrid with spin–orbit coupling": 3.278}, "structure_before_relaxing_A": {"symbols": ["O", "O", "O", "O", "O", "O", "O", "O", "O", "O", "O", "O", "Al", "Sc", "Sc", "Al", "Bi", "Bi", "Bi", "Bi"], "cell": [[5.363, 0.0, 0.0], [0.0, 5.363, 0.0], [0.0, 0.0, 7.949997]], "positions": [[1.206675, 1.474825, -0.198742], [3.888175, 1.206675, 0.198742], [1.474825, 4.156325, -0.198742], [4.156325, 3.888175, 0.198742], [0.26816, 0.0, 1.987499], [2.41334, 2.6815, 1.987499], [1.206675, 1.474825, 4.173741], [3.888175, 1.206675, 3.776256], [1.474825, 4.156325, 4.173741], [4.156325, 3.888175, 3.776256], [-0.26816, 0.0, 5.962498], [2.94966, 2.6815, 5.962498], [0.0, 0.0, 0.0], [2.6815, 2.6815, 0.0], [0.0, 0.0, 3.974999], [2.6815, 2.6815, 3.974999], [2.6815, 0.0, 1.987499], [0.0, 2.6815, 1.987499], [2.6815, 0.0, 5.962498], [0.0, 2.6815, 5.962498]]}, "structure_after_relaxing_A": {"symbols": ["O", "O", "O", "O", "O", "O", "O", "O", "O", "O", "O", "O", "Al", "Sc", "Sc", "Al", "Bi", "Bi", "Bi", "Bi"], "cell": [[5.363, 0.0, 0.0], [0.0, 5.363, 0.0], [0.026341, 0.0, 8.027663]], "positions": [[1.009887, 1.555339, 7.71656], [3.840229, 1.034185, 0.372374], [1.549113, 4.328815, 7.655289], [4.379454, 3.807661, 0.311103], [0.46191, 0.076681, 1.928596], [2.23276, 2.758181, 2.085235], [1.171899, 1.647315, 4.386206], [3.678217, 1.126161, 3.702728], [1.711125, 4.236839, 4.324935], [4.217442, 3.715685, 3.641458], [4.927431, -0.076681, 6.099067], [3.156581, 2.604819, 5.942428], [-0.0, -0.0, 0.0], [2.6815, 2.6815, 0.0], [0.013171, -0.0, 4.013832], [2.694671, 2.6815, 4.013832], [2.733099, -0.183659, 2.052694], [-0.038428, 2.497841, 1.961138], [2.656243, 0.183659, 5.974969], [0.064769, 2.865159, 6.066526]]}}, {"material": "Ca₀.₅Pb₀.₅TiO₃", "is_an_ordered_model_of_an_alloy": true, "strains_along_the_cell_vectors_in_the_plane_percent": [-2.19, -2.19], "principal_strains_in_the_plane_percent": [-2.19, -2.19], "strain_along_the_growth_percent": 2.48, "mean_bonds_A": {"Ti–O": 1.952}, "mean_B_O_B_angles_degrees": {"in the plane": 159.6, "across the plane": 166.1}, "electronic_permittivity_r2scan": 6.6, "share_of_exact_exchange": 0.152, "orbitals_of_the_edges_r2scan": {"valence": {"O 2p": 0.691, "Pb 6s": 0.304}, "conduction": {"Ti 3d": 0.998}}, "gap_eV": {"r²SCAN": 1.315, "HSE06": 2.099, "dielectric-dependent hybrid": 2.084, "that hybrid with spin–orbit coupling": 2.054}, "structure_before_relaxing_A": {"symbols": ["O", "O", "O", "O", "O", "O", "O", "O", "O", "O", "O", "O", "Ti", "Ti", "Ti", "Ti", "Ca", "Pb", "Ca", "Pb"], "cell": [[5.363, 0.0, 0.0], [0.0, 5.363, 0.0], [0.0, 0.0, 7.857639]], "positions": [[1.206675, 1.474825, -0.196444], [3.888175, 1.206675, 0.196444], [1.474825, 4.156325, -0.196444], [4.156325, 3.888175, 0.196444], [0.268145, 0.0, 1.96441], [2.413355, 2.6815, 1.96441], [1.206675, 1.474825, 4.125264], [3.888175, 1.206675, 3.732375], [1.474825, 4.156325, 4.125264], [4.156325, 3.888175, 3.732375], [-0.268145, 0.0, 5.893229], [2.949645, 2.6815, 5.893229], [0.0, 0.0, 0.0], [2.6815, 2.6815, 0.0], [0.0, 0.0, 3.928819], [2.6815, 2.6815, 3.928819], [2.6815, 0.0, 1.96441], [0.0, 2.6815, 1.96441], [2.6815, 0.0, 5.893229], [0.0, 2.6815, 5.893229]]}, "structure_after_relaxing_A": {"symbols": ["O", "O", "O", "O", "O", "O", "O", "O", "O", "O", "O", "O", "Ti", "Ti", "Ti", "Ti", "Ca", "Pb", "Ca", "Pb"], "cell": [[5.363, 0.0, 0.0], [0.0, 5.363, 0.0], [0.0, 0.0, 7.946095]], "positions": [[1.148261, 1.533238, 7.945842], [3.778418, 1.096906, 0.225315], [1.584582, 4.266094, 7.72078], [4.214739, 3.829762, 0.000252], [0.201654, -0.135553, 1.986524], [2.545553, 2.882803, 1.986524], [1.148261, 1.533238, 3.9733], [3.778418, 1.096906, 3.747732], [1.584582, 4.266094, 4.198362], [4.214739, 3.829762, 3.972795], [5.161346, 0.135553, 5.959571], [2.817447, 2.480197, 5.959571], [-0.0, 0.0, -0.0], [2.6815, 2.6815, -0.0], [-0.0, 0.0, 3.973047], [2.6815, 2.6815, 3.973047], [2.619216, -0.06248, 1.986524], [-0.032962, 2.648367, 1.986524], [2.743784, 0.06248, 5.959571], [0.032962, 2.714633, 5.959571]]}}], "superlattice": {"thicknesses_A": {"BiAl₀.₅Sc₀.₅O₃": 22.1, "Ca₀.₅Pb₀.₅TiO₃": 25.8}, "atoms_held": [1, 3, 6, 8, 11, 14, 17, 20, 23, 26, 29, 31, 34, 36, 39, 42, 45, 48, 51, 53, 56, 59, 63, 66, 70, 73, 76, 79, 82, 85, 89, 92, 95, 98, 102, 105, 108, 111, 115, 118], "structure_before_relaxing_A": {"symbols": ["O", "O", "O", "O", "O", "O", "O", "O", "O", "O", "O", "O", "O", "O", "O", "O", "O", "O", "O", "O", "O", "O", "O", "O", "O", "O", "O", "O", "O", "O", "O", "O", "O", "Al", "Al", "Al", "Sc", "Sc", "Sc", "Sc", "Sc", "Al", "Al", "Al", "Bi", "Bi", "Bi", "Bi", "Bi", "Bi", "Bi", "Bi", "Bi", "Bi", "Bi", "O", "O", "O", "O", "O", "O", "O", "O", "O", "O", "O", "O", "O", "O", "O", "O", "O", "O", "O", "O", "O", "O", "O", "O", "O", "O", "O", "O", "O", "O", "O", "O", "O", "O", "O", "O", "O", "O", "O", "Ti", "Ti", "Ti", "Ti", "Ti", "Ti", "Ti", "Ti", "Ti", "Ti", "Ti", "Ti", "Ti", "Ca", "Ca", "Ca", "Pb", "Pb", "Pb", "Ca", "Ca", "Ca", "Ca", "Pb", "Pb", "Pb"], "cell": [[5.363, 0.0, 0.0], [0.0, 5.363, 0.0], [0.072438, 0.0, 47.900882]], "positions": [[1.055984, 1.555339, 47.589779], [1.009887, 1.555339, 7.71656], [1.036228, 1.555339, 15.744223], [3.86657, 1.034185, 8.400037], [3.892911, 1.034185, 16.4277], [1.59521, 4.328815, 47.528508], [1.549113, 4.328815, 7.655289], [1.575454, 4.328815, 15.682952], [4.405795, 3.807661, 8.338766], [4.432136, 3.807661, 16.366429], [0.46191, 0.076681, 1.928596], [0.488251, 0.076681, 9.956259], [0.514592, 0.076681, 17.983922], [2.23276, 2.758181, 2.085235], [2.259101, 2.758181, 10.112898], [2.285442, 2.758181, 18.140561], [1.171899, 1.647315, 4.386206], [1.19824, 1.647315, 12.413869], [1.224581, 1.647315, 20.441532], [3.678217, 1.126161, 3.702728], [3.704558, 1.126161, 11.730391], [3.730899, 1.126161, 19.758054], [1.711125, 4.236839, 4.324935], [1.737466, 4.236839, 12.352598], [1.763807, 4.236839, 20.380261], [4.217442, 3.715685, 3.641458], [4.243783, 3.715685, 11.669121], [4.270124, 3.715685, 19.696784], [4.927431, 5.286319, 6.099067], [4.953772, 5.286319, 14.12673], [3.156581, 2.604819, 5.942428], [3.182922, 2.604819, 13.970091], [3.209263, 2.604819, 21.997754], [-0.0, 0.0, -0.0], [0.026341, 0.0, 8.027663], [0.052682, 0.0, 16.055326], [2.707841, 2.6815, 8.027663], [2.734182, 2.6815, 16.055326], [0.013171, 0.0, 4.013832], [0.039512, 0.0, 12.041495], [0.065853, 0.0, 20.069158], [2.694671, 2.6815, 4.013832], [2.721012, 2.6815, 12.041495], [2.747353, 2.6815, 20.069158], [2.733099, 5.179341, 2.052694], [2.75944, 5.179341, 10.080357], [2.785781, 5.179341, 18.10802], [5.324572, 2.497841, 1.961138], [5.350913, 2.497841, 9.988801], [5.377254, 2.497841, 18.016464], [2.656243, 0.183659, 5.974969], [2.682584, 0.183659, 14.002632], [0.064769, 2.865159, 6.066526], [0.09111, 2.865159, 14.094189], [0.117451, 2.865159, 22.121852], [1.220699, 1.533238, 24.062344], [1.220699, 1.533238, 32.008439], [1.220699, 1.533238, 39.954534], [3.850856, 1.096906, 24.287912], [3.850856, 1.096906, 32.234007], [3.850856, 1.096906, 40.180102], [3.778418, 1.096906, 0.225315], [1.65702, 4.266094, 23.837282], [1.65702, 4.266094, 31.783377], [1.65702, 4.266094, 39.729472], [4.287177, 3.829762, 24.062849], [4.287177, 3.829762, 32.008944], [4.287177, 3.829762, 39.955039], [4.214739, 3.829762, 0.000252], [0.274092, 5.227447, 26.049121], [0.274092, 5.227447, 33.995216], [0.274092, 5.227447, 41.941311], [2.617991, 2.882803, 26.049121], [2.617991, 2.882803, 33.995216], [2.617991, 2.882803, 41.941311], [1.220699, 1.533238, 28.035897], [1.220699, 1.533238, 35.981992], [1.220699, 1.533238, 43.928087], [3.850856, 1.096906, 27.810329], [3.850856, 1.096906, 35.756424], [3.850856, 1.096906, 43.702519], [1.65702, 4.266094, 28.260959], [1.65702, 4.266094, 36.207054], [1.65702, 4.266094, 44.153149], [4.287177, 3.829762, 28.035392], [4.287177, 3.829762, 35.981487], [4.287177, 3.829762, 43.927582], [5.233784, 0.135553, 22.076073], [5.233784, 0.135553, 30.022168], [5.233784, 0.135553, 37.968263], [5.233784, 0.135553, 45.914358], [2.889885, 2.480197, 30.022168], [2.889885, 2.480197, 37.968263], [2.889885, 2.480197, 45.914358], [0.072438, 0.0, 24.062597], [0.072438, 0.0, 32.008692], [0.072438, 0.0, 39.954787], [2.753938, 2.6815, 24.062597], [2.753938, 2.6815, 32.008692], [2.753938, 2.6815, 39.954787], [2.6815, 2.6815, 0.0], [0.072438, 0.0, 28.035644], [0.072438, 0.0, 35.981739], [0.072438, 0.0, 43.927834], [2.753938, 2.6815, 28.035644], [2.753938, 2.6815, 35.981739], [2.753938, 2.6815, 43.927834], [2.691654, 5.30052, 26.049121], [2.691654, 5.30052, 33.995216], [2.691654, 5.30052, 41.941311], [0.039476, 2.648367, 26.049121], [5.402476, 2.648367, 33.995216], [5.402476, 2.648367, 41.941311], [2.816222, 0.06248, 22.076073], [2.816222, 0.06248, 30.022168], [2.816222, 0.06248, 37.968263], [2.816222, 0.06248, 45.914358], [0.1054, 2.714633, 30.022168], [0.1054, 2.714633, 37.968263], [0.1054, 2.714633, 45.914358]]}, "structure_after_relaxing_A": {"symbols": ["O", "O", "O", "O", "O", "O", "O", "O", "O", "O", "O", "O", "O", "O", "O", "O", "O", "O", "O", "O", "O", "O", "O", "O", "O", "O", "O", "O", "O", "O", "O", "O", "O", "Al", "Al", "Al", "Sc", "Sc", "Sc", "Sc", "Sc", "Al", "Al", "Al", "Bi", "Bi", "Bi", "Bi", "Bi", "Bi", "Bi", "Bi", "Bi", "Bi", "Bi", "O", "O", "O", "O", "O", "O", "O", "O", "O", "O", "O", "O", "O", "O", "O", "O", "O", "O", "O", "O", "O", "O", "O", "O", "O", "O", "O", "O", "O", "O", "O", "O", "O", "O", "O", "O", "O", "O", "O", "Ti", "Ti", "Ti", "Ti", "Ti", "Ti", "Ti", "Ti", "Ti", "Ti", "Ti", "Ti", "Ti", "Ca", "Ca", "Ca", "Pb", "Pb", "Pb", "Ca", "Ca", "Ca", "Ca", "Pb", "Pb", "Pb"], "cell": [[5.363, 0.0, 0.0], [0.0, 5.363, 0.0], [0.072438, 0.0, 47.900882]], "positions": [[1.293523, 1.460824, 47.785663], [1.009887, 1.555339, 7.71656], [1.022507, 1.562597, 15.766362], [3.86657, 1.034185, 8.400037], [3.882165, 1.023321, 16.450502], [1.666142, 4.247986, 47.678921], [1.549113, 4.328815, 7.655289], [1.575516, 4.331411, 15.680142], [4.405795, 3.807661, 8.338766], [4.441071, 3.797008, 16.359259], [0.411954, 0.00962, 1.929965], [0.488251, 0.076681, 9.956259], [0.511603, 0.088152, 17.984813], [2.295311, 2.815449, 2.028565], [2.259101, 2.758181, 10.112898], [2.301488, 2.736245, 18.146961], [1.175885, 1.666149, 4.341798], [1.19824, 1.647315, 12.413869], [1.201367, 1.634297, 20.403909], [3.693999, 1.142515, 3.687805], [3.704558, 1.126161, 11.730391], [3.71728, 1.107979, 19.763576], [1.732931, 4.253994, 4.278554], [1.737466, 4.236839, 12.352598], [1.724891, 4.201591, 20.409435], [4.235104, 3.707306, 3.637572], [4.243783, 3.715685, 11.669121], [4.300873, 3.643492, 19.856266], [4.928717, 5.282633, 6.089225], [4.953772, 5.286319, 14.12673], [3.153866, 2.616012, 5.936624], [3.182922, 2.604819, 13.970091], [3.144948, 2.533958, 22.061465], [0.045704, -0.014028, 0.01209], [0.026341, 0.0, 8.027663], [0.04576, -0.006753, 16.052336], [2.707841, 2.6815, 8.027663], [2.737968, 2.690369, 16.064816], [0.00219, 0.016409, 3.993663], [0.039512, 0.0, 12.041495], [0.073946, -0.0037, 20.080255], [2.709989, 2.684008, 4.000728], [2.721012, 2.6815, 12.041495], [2.713004, 2.661941, 20.09532], [2.679663, 5.13781, 1.971976], [2.75944, 5.179341, 10.080357], [2.767266, 5.205832, 18.145267], [5.290238, 2.539326, 1.962037], [5.350913, 2.497841, 9.988801], [5.387506, 2.469357, 18.022053], [2.657753, 0.181664, 5.948664], [2.682584, 0.183659, 14.002632], [0.065015, 2.86798, 6.059439], [0.09111, 2.865159, 14.094189], [0.051649, 2.895725, 21.935022], [1.206136, 1.512787, 23.772767], [1.220699, 1.533238, 32.008439], [1.21488, 1.544226, 39.951648], [3.821386, 1.047313, 24.335079], [3.850856, 1.096906, 32.234007], [3.842824, 1.096628, 40.187003], [3.932546, 1.178715, 0.30498], [1.646964, 4.215651, 23.779251], [1.65702, 4.266094, 31.783377], [1.664174, 4.267045, 39.748008], [4.322163, 3.761746, 24.165096], [4.287177, 3.829762, 32.008944], [4.284095, 3.823666, 39.996166], [4.27176, 3.86057, 0.310715], [0.350141, 5.269722, 26.031752], [0.274092, 5.227447, 33.995216], [0.289477, 5.247404, 41.950421], [2.564611, 2.81885, 26.031776], [2.617991, 2.882803, 33.995216], [2.600985, 2.844134, 41.980586], [1.221323, 1.535386, 28.076063], [1.220699, 1.533238, 35.981992], [1.241354, 1.496069, 44.069806], [3.861989, 1.097061, 27.80935], [3.850856, 1.096906, 35.756424], [3.848294, 1.0678, 43.746572], [1.66649, 4.266069, 28.255088], [1.65702, 4.266094, 36.207054], [1.658308, 4.241282, 44.180101], [4.284407, 3.838223, 27.952107], [4.287177, 3.829762, 35.981487], [4.30843, 3.791678, 43.905417], [5.036975, -0.064704, 22.129647], [5.227752, 0.116591, 30.016521], [5.233784, 0.135553, 37.968263], [5.162293, 0.02949, 45.977736], [2.906039, 2.491794, 30.018684], [2.889885, 2.480197, 37.968263], [2.976228, 2.546686, 45.961997], [-0.000521, 0.048462, 24.05055], [0.072438, 0.0, 32.008692], [0.088096, -0.010443, 40.004566], [2.752377, 2.72862, 23.998186], [2.753938, 2.6815, 32.008692], [2.76006, 2.662486, 39.936067], [2.648527, 2.645231, -0.039259], [0.108704, -0.022202, 28.028273], [0.072438, 0.0, 35.981739], [0.014457, 0.019827, 44.045007], [2.767034, 2.640645, 28.007793], [2.753938, 2.6815, 35.981739], [2.72941, 2.721557, 43.916693], [2.729085, 5.244244, 26.087885], [2.691654, 5.30052, 33.995216], [2.690896, 5.300978, 41.95353], [0.062611, 2.634009, 26.032748], [5.402476, 2.648367, 33.995216], [5.401709, 2.646297, 41.964469], [2.674096, 0.195586, 22.061958], [2.820333, 0.055204, 30.024741], [2.816222, 0.06248, 37.968263], [2.730015, 0.118271, 45.919788], [0.102713, 2.708845, 30.018236], [0.1054, 2.714633, 37.968263], [0.075559, 2.754449, 45.977769]]}}, "run_times": ["r²SCAN relaxation of a strained layer in the DFT code, 4 runs (20 atoms): 59 to 90 s each on 16 vCPUs (AMD EPYC, Intel Xeon).", "r²SCAN bands and permittivity of a strained layer in the DFT code, 2 runs (20 atoms): 95 to 120 s each on 16 vCPUs (AMD EPYC, Intel Xeon).", "r²SCAN, HSE06, dielectric-dependent hybrid and spin–orbit levels of a strained layer in the DFT code, 2 runs (20 atoms): 95 to 155 s each on 16 vCPUs (AMD EPYC, Intel Xeon).", "r²SCAN relaxation of the superlattice (120 atoms): 583 s on 16 vCPUs (Intel Xeon)."]}